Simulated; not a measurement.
{"formula": "GaSe", "space_group": "C2/m", "property": "one free layer's structure and bands, and the energy to peel it off the crystal", "method": {"name": "r²SCAN+rVV10, with HSE06 for the gap that is marked so", "program": "dft", "known_error": "In our tests its exfoliation energies lay within the wide scatter of measurements for three crystals and 35% under the one measurement for a fourth, the gaps of 11 monolayers were on average a fifth narrower than tunnelling spectra give on a substrate (which itself narrows them), and the ionisation energies of three dichalcogenides were within 0.15 eV of the usual values on a substrate, so that with the narrow gaps their affinities came out 0.4 to 0.6 eV too large, while wide-gap BN's ionisation energy was 1.5 eV too small. Those tests were all without HSE06."}, "notes": ["Here k is in the reciprocal vectors of the layer's cell.", "The layer's values leave out spin–orbit coupling.", "The shortest contact between the crystal's layers is Se–Se.", "The layer was relaxed with about 14 Å of vacuum between its images, keeping its symmetry, and wasn't tested for distortions or unstable vibrations. Its cell is converged to about 0.3% by its stress, with any steps made between relaxations in fixed cells.", "The space group and the ground state are the bulk crystal's, as are the sizes of the errors in the later notes, though their warnings about the method hold for the layer too.", "The remaining notes are on the crystal's structure and ground state.", "The gap in r²SCAN+rVV10 is typically 20 to 30% too narrow, by our tests."], "caution": "Some of these results are doubtful; see the notes after them.", "structure": {"free_layer": {"layer_group_in_its_standard_setting": "c2/m11", "cell": {"a": 3.749, "b": 11.22, "gamma": 99.62}, "columns": ["element", "x", "y", "height_Å"], "atoms": [["Ga", 0.6876, 0.3752, -1.356], ["Ga", 0.317, 0.6341, -1.056], ["Ga", 0.0527, 0.1053, -0.327], ["Ga", 0.9473, 0.8947, 0.327], ["Ga", 0.683, 0.3659, 1.056], ["Ga", 0.3124, 0.6248, 1.356], ["Se", 0.2316, 0.4633, -2.611], ["Se", 0.5787, 0.1574, -1.829], ["Se", 0.8828, 0.7655, -1.714], ["Se", 0.1172, 0.2345, 1.714], ["Se", 0.4213, 0.8426, 1.829], ["Se", 0.7683, 0.5367, 2.611]], "relaxed_in": "r²SCAN+rVV10"}, "bulk_crystal": {"cell": {"a": 16.601, "b": 3.757, "c": 9.818, "beta": 104.74}, "sites": [["Ga", "4i", 0.0665, 0, 0.0876], ["Ga", "4i", 0.2539, 0, 0.699], ["Ga", "4i", 0.3623, 0, 0.5754], ["Se", "4i", 0.0441, 0, 0.3296], ["Se", "4i", 0.3438, 0, 0.3202], ["Se", "4i", 0.3423, 0, 0.9418]], "relaxed_in": "r²SCAN+rVV10", "starting_structure": "a calculated one from the Alexandria database"}}, "values": {"exfoliation_energy_meV_per_Å2": 15.1, "exfoliation_energy_meV_per_atom": 53, "layer_band_gap_eV": 2.37, "layer_gap_is_direct": false, "layer_least_direct_gap_eV": 2.53, "layer_valence_top_at": "k = (0, 0.5)", "layer_conduction_bottom_at": "Γ", "layer_band_gap_hse06_eV": 2.78, "layer_ionisation_energy_eV": 5.79, "layer_electron_affinity_eV": 3.42, "layer_magnetic_order": "none", "layer_thickness_between_outermost_nuclei_Å": 5.22, "layer_strain_when_freed_percent": {"least": -0.6, "greatest": -0.2}, "layer_spacing_in_the_crystal_Å": 7.08, "shortest_contact_between_layers_Å": 3.71}, "ground_state": {"method": "r²SCAN+rVV10", "program": "dft", "energy_above_hull_meV_per_atom": 17, "magnetic_order": "none"}, "notes_on_the_results": {"notes": ["Where the edges lie is less sure than the gap, since other valleys may come close.", "In HSE06, by the DFT code, at the same positions and without spin–orbit coupling, the layer's gap is 2.78 eV, indirect by 0.18 eV. The crystal's gap in HSE06 is 2.16 eV.", "The remaining notes are on the crystal's structure and ground state.", "The crystal lies 17 meV per atom above another structure of this formula, a measured one (COD 2105478) in space group P-6m2."]}, "run_times": {"this_property": ["r²SCAN+rVV10 single point, 12 runs (12 atoms): from 13 s (48 k-points) to 18 s (12 k-points, cell with vacuum) on 4 vCPUs (AMD EPYC), summing to 3.0 min.", "r²SCAN+rVV10 relaxation in a fixed cell, 4 runs (12 atoms, 12 k-points, cell with vacuum): from 9 s (4 steps) to 11 s (6 steps) on 16 vCPUs (AMD EPYC), summing to 41 s.", "r²SCAN+rVV10 single point with band energies, 2 runs (12 atoms, 12 k-points, cell with vacuum): 12 s (bands at 46 k-points) and 15 s (bands at 42 k-points) on 16 vCPUs.", "r²SCAN+rVV10 single point with band energies (12 atoms, 12 k-points, bands at 11 k-points, cell with vacuum): 23 s on 4 vCPUs (AMD EPYC).", "HSE06 single point with band energies (12 atoms, 12 k-points, bands at 2 k-points): 30 s on 32 vCPUs (AMD EPYC).", "HSE06 single point with band energies (12 atoms, 36 k-points, bands at 3 k-points): 22 s on 16 vCPUs (AMD EPYC).", "Together these used 54 vCPU-minutes."]}}